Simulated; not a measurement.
{"formula": "Ca2Sb", "space_group": "P4/nmm", "property": "Mössbauer parameters", "of": {"nucleus": "121Sb"}, "method": {"name": "r²SCAN+rVV10", "program": "dft", "known_error": "In our tests its isomer shifts missed 16 measured ones by 0.5 mm/s on average, and its quadrupole couplings missed 83 measured ones of various elements, three of them Sb's, by 10% in the median."}, "notes": ["The parameters are for atoms at rest. Velocities are for the γ ray of 37.13 keV. The coupling is eQVzz, for the ground level's tabulated quadrupole moment Q of −543 mb (Stone, IAEA, INDC(NDS)-0833, 2021).", "The hyperfine field rests on the calculated magnetic order, leaves out its orbital and dipolar parts, and isn't given as a value. At Sb in Pd₂MnSb it was 15% too large (Phys. Rev. C 13, OSTI 7362589).", "The isomer shift is against InSb, from the density at the nucleus by a straight line that is fitted to the measured shifts of 16 sites. In our tests that line put InSb itself at +0.47 mm/s, and not at zero. How well it ranks similar crystals hasn't been tested.", "Spin–orbit coupling is left out, which can move the gradients at and beside Sb. In our tests it moved some heavy elements' by next to nothing, and Bi's in Bi₂Se₃ by over half.", "The gradients are those of the magnetic state, whose order, uneven filling of the orbitals or slight distortion can give a site a gradient or an asymmetry that the structure's symmetry forbids."], "caution": "The crystal's structure or ground state is in some doubt; see the notes after the results.", "values": {"sites": {"Sb": {"isomer_shift_mm_per_s": 1.55, "quadrupole_coupling_mm_per_s": -0.65, "Vzz_1e21_V_per_m2": 1.49, "asymmetry": 0, "Vzz_axis": "along c (towards a neighbouring Ca)", "contact_hyperfine_field_T": null}}}, "structure": {"origin_choice": 2, "cell": {"a": 4.676, "c": 8.452}, "sites": [["Ca", "2a", 0.75, 0.25, 0], ["Ca", "2c", 0.25, 0.25, 0.354], ["Sb", "2c", 0.25, 0.25, 0.7303]], "relaxed_in": "r²SCAN+rVV10", "starting_structure": "a calculated one from the Alexandria database"}, "ground_state": {"method": "r²SCAN+rVV10", "program": "dft", "energy_above_hull_meV_per_atom": 57, "magnetic_order": "ferromagnetic", "kind_of_order_is_decided_in_this_method": false}, "notes_on_the_results": {"notes": ["At Sb the calculation gives a contact hyperfine field of +13.9 T, counted as positive along the crystal's net spin moment.", "By Löwdin's projections, Sb's valence shell holds 1.57 s and 4.25 p electrons, of which the p orbital along the axis of Vzz holds 1.40 electrons, and the two across it 1.42 each on average. These counts move charge from anions to cations, so they compare only between sites with like neighbours, and to about 0.03 electron. In our tests an imbalance of under 0.2 electron followed the gradient poorly. In a few test crystals an s electron was worth about −19 mm/s of shift, and a p electron +1.", "The remaining notes are on the crystal's structure and ground state.", "The crystal lies 57 meV per atom above another structure of this formula, one from the Materials Project in space group I4/mmm.", "The magnetic order is undecided, since the lowest states are too close to rank with confidence. DFT often gives a metal weak moments that the real one lacks, so this one's may not be real."]}, "run_times": {"this_property": ["r²SCAN+rVV10 single point with electric field gradients, 2 runs (6 atoms, spin-polarised): 23 s (2,250 k-points) and 36 s (980 k-points) on 16 vCPUs.", "r²SCAN+rVV10 single point (6 atoms, 512 k-points, spin-polarised): 59 s on 4 vCPUs (Intel Xeon).", "Together these used 20 vCPU-minutes."]}}